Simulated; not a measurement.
{"formula": "CeO2", "space_group": "Fm-3m", "property": "a dopant's or impurity's charge states, levels and formation energy", "of": {"defect": "interstitial H"}, "series": ["Guests between the atoms in CeO2 (Fm-3m)", "H between the atoms in different crystals"], "results": {"r²SCAN": {"method": {"name": "r²SCAN supercell at one k-point, searched from several starting structures in PBEsol, corrected for its size, and set against HSE06's band edges, with the energies of the states that are stable or nearly so from a larger supercell of 117 atoms", "program": "VASP 6.6.1 for the supercells and the alignment of the band edges, and our DFT code for the host's permittivities, gap in HSE06 and competing phases, with our own scripts for the search, the relaxations and the size correction", "known_error": "As it's run here, this method wasn't tested against measurement for this sort of defect. Formation energies were checked only for 8 interstitial 3d metals in Si, and were 0.43 eV (16%) from measured ones on average, and mostly too low.", "formation_energies": "They are VASP's, all lowered by 0.05 eV, which is our DFT code's difference from it on single points at a charge of +1, each with its own elements. That is because VASP's PAW files here are lighter."}, "values": {"host_band_gap_in_HSE06_eV": 3.63, "stable_charges": [1, 0, -1], "transition_levels": [{"charges": "+1/0", "rests_on": "the carrier's orbital in the distorted cell without it, which avoids self-interaction", "above_valence_band_eV": 3.11, "below_conduction_band_eV": 0.51, "kind": "electron localised at the defect"}, {"charges": "0/-1", "above_valence_band_eV": null, "below_conduction_band_eV": null}], "formation_energy_with_fermi_level_at_valence_band_top_eV": {"+1": -1.25, "0": 1.86, "-1": 5.18}, "formation_energy_with_fermi_level_in_mid_gap_eV": 0.56, "growth_for_these_energies": {"favours_the_defect": "most", "chemical_potentials_from_elements_at_0_K_eV": {"H": -0.71}, "in_equilibrium_with": ["H₂ gas at 1000 K and 1 bar"]}, "unpaired_electrons": {"+1": 0, "0": 1, "-1": 0}, "capture_of_a_carrier": {"charge_before": 0, "captures": "hole", "zero_phonon_line_eV": 3.11, "relaxation_energy_eV": 0.51, "mean_phonon_energy_meV": 64, "huang_rhys_factor": 8.0, "classical_barrier_to_nonradiative_capture_eV": 3.3, "emission_peak_if_radiative_eV": 2.6, "emission_width_at_300_K_eV": 0.46}}, "bader_charges": {"method": "Bader's partition of r²SCAN's density in our DFT code, on VASP's structures and spins, in units of e. They are usually much smaller than formal charges.", "by_the_cell's_charge": {"+1": {"guest": 0.53, "nearest_neighbours": [{"element": "O", "count": 1, "mean_charge": -1.21, "in_the_perfect_crystal": -1.2}]}, "−1": {"guest": -0.36, "nearest_neighbours": [{"element": "Ce", "count": 6, "mean_charge": 2.38, "in_the_perfect_crystal": 2.41}, {"element": "O", "count": 8, "mean_charge": -1.2, "in_the_perfect_crystal": -1.2}]}}}, "second_code": {"method": "Our DFT code repeated the stable states in r²SCAN as single points on VASP's structures and spins, with its own PAW files and its own energies of the elements. It then searched each for a lower electronic state, with the spin free and the atoms held. The structures, the band edges, any change in a larger supercell and any hydrogen-like estimate are taken from the first calculation, so those aren't checked. For a localised carrier only the closed shell at its structure was repeated, since its energy is taken from that.", "levels_above_valence_band": {"(+1/0)": {"VASP_eV": 3.11, "dft_eV": 3.12, "difference_as_percent_of_the_gap": 0.1}}, "formation_energy_from_the_elements_in_mid_gap": {"VASP_eV": -0.09, "dft_eV": -0.15}, "search_by_charge": {"+1": "It found no state more than 0.05 eV lower.", "−1": "It found no state more than 0.05 eV lower."}}}, "HSE06": {"method": {"name": "HSE06 supercell at one k-point, with the atoms relaxed from where r²SCAN left them after a search in PBEsol, and corrected for its size, with r²SCAN's changes of energy in a larger supercell of 117 atoms", "program": "Our DFT code, after the semilocal runs in VASP 6.6.1, with our own scripts for the search, the relaxations and the size correction", "known_error": "As it's run here, this method wasn't tested against measurement for this sort of defect."}, "values": {"host_band_gap_eV": 3.63, "stable_charges": [1, 0], "transition_levels": [{"charges": "+1/0", "above_valence_band_eV": 2.92, "below_conduction_band_eV": 0.71}], "capture_of_a_carrier": {"charge_before": 0, "captures": "hole", "zero_phonon_line_eV": 2.92, "relaxation_energy_eV": 0.82, "mean_phonon_energy_meV": 63, "huang_rhys_factor": 12.9, "classical_barrier_to_nonradiative_capture_eV": 1.36, "emission_peak_if_radiative_eV": 2.11, "emission_width_at_300_K_eV": 0.58}}}, "DD-RSH-CAM": {"method": {"name": "DD-RSH-CAM supercell at one k-point, with the atoms relaxed from where r²SCAN left them after a search in PBEsol, and corrected for its size, with r²SCAN's changes of energy in a larger supercell of 117 atoms", "program": "Our DFT code, after the semilocal runs in VASP 6.6.1, with our own scripts for the search, the relaxations and the size correction", "known_error": "As it's run here, this method wasn't tested against measurement for this sort of defect."}, "values": {"host_band_gap_eV": 5.13, "stable_charges": [1, 0, -1], "transition_levels": [{"charges": "+1/0", "above_valence_band_eV": 3.36, "below_conduction_band_eV": 1.78}, {"charges": "0/-1", "above_valence_band_eV": 4.69, "below_conduction_band_eV": 0.45}], "capture_of_a_carrier": {"charge_before": 0, "captures": "hole", "zero_phonon_line_eV": 3.36, "relaxation_energy_eV": 1.01, "mean_phonon_energy_meV": 64, "huang_rhys_factor": 15.7, "classical_barrier_to_nonradiative_capture_eV": 1.36, "emission_peak_if_radiative_eV": 2.35, "emission_width_at_300_K_eV": 0.65}}}}, "agreement": "The functionals r²SCAN, HSE06 and DD-RSH-CAM agree that this defect can turn positive (a donor level), but not on whether it can also turn negative (an acceptor level): in r²SCAN and DD-RSH-CAM it is stable at a charge of +1, 0 and −1; in HSE06 at +1 and 0. A level counts here however deep it is, and needn't dope the crystal. The one level that can be compared is (+1/0): r²SCAN, HSE06 and DD-RSH-CAM put it 86%, 80% and 65% of the way up their gaps, and differ by 21% of the gap. Levels that aren't settled in r²SCAN are left out of this comparison, and may differ more. These results aren't independent: the hybrids start from r²SCAN's structures and spins, or from each other's, and try no other charge, and r²SCAN takes HSE06's band edges.", "formation_energy_from_the_elements_in_mid_gap": {"about": "The guest comes from its element at 0 K, and any atom that it replaces returns to its own, so no compound limits their chemical potentials. The Fermi level is in the middle of HSE06's gap, and each method has its own lowest charge there. The elements have r²SCAN's structures and magnetic orders in each method, but for weak moments and moves worth under 0.05 eV, and any change that r²SCAN found in a larger supercell is added in each. Unless it's noted otherwise, the r²SCAN and rev-vdW-DF2 values are VASP's, shifted by our DFT code's difference from it on single points in r²SCAN. The HSE06 value comes from the same code and supercells as its levels, with no dispersion forces. The rev-vdW-DF2 value comes from single points in VASP on r²SCAN's structures and spins, at each charge within 0.5 eV of the lowest in r²SCAN. HSE06's and rev-vdW-DF2's formation energies haven't been checked against measurements.", "r²SCAN": {"program": "VASP, shifted towards our DFT code", "charge": 1, "energy_eV": -0.15}, "HSE06": {"program": "our DFT code", "charge": 1, "energy_eV": -0.4, "by_charge_with_fermi_level_at_valence_band_top_eV": {"+1": -2.21, "0": 0.71}}, "rev-vdW-DF2": {"program": "VASP, shifted towards our DFT code", "charge": 1, "energy_eV": 0.05}, "agreement": {"on_the_sign": "too near zero to tell", "spread_eV": 0.45, "spread_as_percent_of_the_mean_size": 225}}, "explaining_quantities": {"about": "These are for the first supercell, and the charges that came out stable, except those whose energy is only an estimate. Each functional relaxes from the last one's structure, and stops once it's predicted to gain under 8 meV more (16 in r²SCAN, after its first step), so distances may be a few hundredths of an Å off its own minimum, or still the last one's. One k-point can split bonds that should be equal, by as much as 6% for a soft centre in a narrow gap, and so a splitting of that size doesn't show a real distortion. A guest's move off its site may be false too. Orbitals are Kohn–Sham ones at the supercell's one k-point, which misses the band edges, and count from that functional's own valence-band top with no correction for the cell's charge, so they aren't transition levels. The nearest atoms needn't all be bonded.", "host_band_edges_on_r²SCAN's_structure_with_the_mean_potentials_aligned": {"r²SCAN": {"valence_band_top_eV": 0.0, "conduction_band_bottom_eV": 2.16}, "HSE06": {"valence_band_top_eV": -0.56, "conduction_band_bottom_eV": 3.07}}, "host_static_permittivity_in_r²SCAN_principal_values": [28.2, 28.2, 28.2], "r²SCAN": {"moments_and_shares": "within VASP's atomic spheres", "by_charge": {"+1": {"nearest_atoms_Å": {"O": [0.96, 2.24, 2.26, 2.27]}, "largest_move_of_a_host_atom_Å": 0.16, "the_cell's_moment_μB": 0, "highest_filled_orbital": {"eV": -0.22, "percent_on_the_guest": 0}, "lowest_empty_orbital": {"eV": 2.17, "percent_on_the_guest": 0}}, "0": {"nearest_atoms_Å": {"O": [0.98, 2.24, 2.27, 2.27]}, "largest_move_of_a_host_atom_Å": 0.16, "percent_of_the_trapped_carrier_on_the_guest": 0}, "-1": {"no_atom_moved_in_this_functional": true, "nearest_atoms_Å": {"O": [2.41, 2.41, 2.41, 2.42, 2.43, 2.43, 2.43, 2.43], "Ce": [2.65, 2.67, 2.68, 2.67]}, "largest_move_of_a_host_atom_Å": 0.07, "the_cell's_moment_μB": 0, "highest_filled_orbital": {"eV": 1.14, "percent_on_the_guest": 21}, "lowest_empty_orbital": {"eV": 2.22, "percent_on_the_guest": 0}}}}, "HSE06": {"moments_and_shares": "Hirshfeld's and Voronoi's, in our DFT code", "by_charge": {"+1": {"nearest_atoms_Å": {"O": [0.97, 2.25, 2.26, 2.29]}, "largest_move_of_a_host_atom_Å": 0.17, "the_cell's_moment_μB": 0, "highest_filled_orbital": {"eV": -0.25, "percent_on_the_guest": 0}, "lowest_empty_orbital": {"eV": 3.69, "percent_on_the_guest": 0}}, "0": {"nearest_atoms_Å": {"O": [0.97, 2.25, 2.28, 2.28]}, "largest_move_of_a_host_atom_Å": 0.18, "the_cell's_moment_μB": 1, "moment_on_the_guest_μB": 0.0, "highest_filled_orbital": {"eV": 2.68, "percent_on_the_guest": 0}, "lowest_empty_orbital": {"eV": 3.7, "percent_on_the_guest": 0}}}}, "DD-RSH-CAM": {"moments_and_shares": "Hirshfeld's and Voronoi's, in our DFT code", "by_charge": {"+1": {"nearest_atoms_Å": {"O": [0.96, 2.27, 2.28, 2.31]}, "largest_move_of_a_host_atom_Å": 0.19, "the_cell's_moment_μB": 0, "highest_filled_orbital": {"eV": -0.29, "percent_on_the_guest": 0}, "lowest_empty_orbital": {"eV": 5.16, "percent_on_the_guest": 1}}, "0": {"nearest_atoms_Å": {"O": [0.96, 2.25, 2.28, 2.29]}, "largest_move_of_a_host_atom_Å": 0.19, "the_cell's_moment_μB": 1, "moment_on_the_guest_μB": 0.0, "highest_filled_orbital": {"eV": 1.74, "percent_on_the_guest": 0}, "lowest_empty_orbital": {"eV": 5.17, "percent_on_the_guest": 0}}, "-1": {"nearest_atoms_Å": {"O": [2.43, 2.43, 2.43, 2.43, 2.44, 2.44, 2.44, 2.44], "Ce": [2.64, 2.65, 2.65, 2.66]}, "largest_move_of_a_host_atom_Å": 0.09, "the_cell's_moment_μB": 0, "highest_filled_orbital": {"eV": 1.69, "percent_on_the_guest": 47}, "lowest_empty_orbital": {"eV": 5.14, "percent_on_the_guest": 0}}}}}, "structure": {"host": {"relaxed_in": "r²SCAN", "relaxed_by": "our DFT code", "cell": {"a": 5.438}, "sites": [["Ce", "4a", 0, 0, 0], ["O", "8c", 0.25, 0.25, 0.25]], "starting_structure": "a measured one from the Crystallography Open Database"}, "defect_in_r²SCAN": {"supercell_vectors_Å": [[-2.719, 5.438, 8.156], [8.156, 5.438, 2.719], [-8.156, 5.438, -2.719]], "the_16_nearest_atoms_from_the_guest_by_charge_Å": {"+1": [["O", -0.56, -0.54, -0.56], ["O", -0.63, -0.6, 2.07], ["O", 2.08, -0.62, -0.62], ["O", -0.62, 2.1, -0.63], ["Ce", 0.8, -2.1, 0.79], ["Ce", -2.1, 0.82, 0.79], ["Ce", 0.8, 0.82, -2.11], ["O", 2.09, -0.66, 2.1], ["O", 2.1, 2.1, -0.67], ["O", -0.67, 2.11, 2.1], ["O", -0.62, -3.3, -0.63], ["O", -3.3, -0.62, -0.63], ["O", -0.62, -0.6, -3.31], ["Ce", -2.01, -2.01, -2.01], ["Ce", 3.43, 0.72, 0.73], ["O", 2.07, 2.07, 2.07]], "0": [["O", -0.56, -0.56, -0.58], ["O", -0.65, -0.63, 2.05], ["O", 2.07, -0.65, -0.66], ["O", -0.65, 2.07, -0.65], ["Ce", 0.78, -2.14, 0.76], ["Ce", -2.13, 0.79, 0.76], ["Ce", 0.78, 0.79, -2.14], ["O", 2.07, -0.68, 2.06], ["O", 2.06, 2.08, -0.69], ["O", -0.69, 2.08, 2.07], ["O", -3.36, -0.61, -0.62], ["O", -0.6, -3.36, -0.62], ["O", -0.6, -0.59, -3.37], ["Ce", -2.02, -2.02, -2.03], ["O", 2.03, 2.05, 2.04], ["Ce", 0.7, 0.72, 3.41]], "-1": [["O", 1.39, 1.4, -1.38], ["O", 1.39, -1.4, -1.38], ["O", -1.4, 1.4, -1.38], ["O", -1.4, -1.4, -1.38], ["O", 1.39, 1.39, 1.41], ["O", 1.39, -1.4, 1.41], ["O", -1.4, 1.39, 1.42], ["O", -1.4, -1.4, 1.41], ["Ce", -0.01, 0.0, -2.65], ["Ce", 2.67, 0.0, 0.02], ["Ce", 0.0, 2.67, 0.02], ["Ce", -2.67, 0.0, 0.02], ["Ce", 0.0, -2.68, 0.02], ["Ce", 0.0, 0.0, 2.69], ["O", -1.37, 1.35, -4.06], ["O", 1.35, 1.35, -4.07]]}}}, "notes": {"on all the methods": ["Charges from +1 to −1 were calculated, in a supercell of 60 atoms whose images lie 10.2 Å apart. There, at one mean-value k-point, away from Γ, VASP relaxed 37 defect structures with PBEsol, and then, with r²SCAN, the best at each charge that the defect held. A relaxation stops, often at its first step in the second functional, once it is predicted to gain under 4 meV more in the first or 8 meV in the second (16 after its first step), and that gain is counted. One that runs out of steps may have up to 50 meV left. The size correction (after Kumagai and Oba) uses a static permittivity of 28. Of the structures in PBEsol, 24 began from random places, at charges of +1 and −1, and twelve of these came to no usable end. Where PBEsol left other forms near the best there, the lowest few were relaxed in r²SCAN too. Last, three in PBEsol began from the best structure of a nearby charge. That stage found no clearly lower state that is counted.", "Much of the conduction-band bottom lies on Ce, whose 4f levels r²SCAN misplaces, so the defect's levels are less sure than usual.", "Only the nearest neighbours are listed, so longer bonds may be left out.", "Every value leaves out spin–orbit coupling, which in r²SCAN narrows the host's gap by 0.07 eV (3%).", "The host was relaxed with its symmetry kept. On a coarser k-mesh that both codes took, VASP's gap with the supercell's PAW files differs from our DFT code's in HSE06 by −0.149 eV (−4.1%), and in DD-RSH-CAM by −0.248 eV (−4.8%). The conduction-band bottom is set by our DFT code's gap, so depths below it from VASP's cells would change by as much against VASP's own.", "DD-RSH-CAM's share of exact exchange comes from the electronic permittivity in r²SCAN, and wasn't made self-consistent. Fitted to the screening in the random-phase approximation on r²SCAN's bands, its inverse range is 1.46 Å⁻¹.", "The search can still miss a lower structure. In 91 settled defects of a random sample, twelve further random starting structures at each charge that they held lowered the least energy at some Fermi level by over 0.1 eV in 11, in r²SCAN's first supercell. The median of those falls was 0.4 eV (17% of the gap), and the largest 1.9 eV. Counting unstable charges too, 27 of 424 states fell by over 0.1 eV. This record's values include no such further random structures.", "To scale any error here, 0.1 eV is 2.8% of this crystal's gap in HSE06. The tests and other runs of ours that the methods' notes cite mostly used earlier builds of the programs."], "on r²SCAN": ["Aligned by the mean electrostatic potential, HSE06's valence-band top lies 0.56 eV below r²SCAN's, and its conduction-band bottom 0.91 eV above r²SCAN's, whose gap is 2.16 eV with the supercell's settings. Unless it is said below, a deep level stays put while those edges move, so its depth changes by that edge's shift.", "With r²SCAN, VASP also relaxed the states that are stable or nearly so in a larger supercell, of 117 atoms whose images lie 12.8 Å apart, and corrected them likewise. That changed their energies by 0.00 eV at +1, −0.01 eV at 0 with the electron trapped and 0.00 eV at −1. The results include those changes, while the structures and the relaxation that follows a capture are the first cell's. Any other charge takes the change of the nearest one that was repeated without a trapped carrier. Counting from the valence-band top, the first cell alone gave (+1/0) at 3.12 eV; (0/−1) at 3.31 eV.", "At the level (+1/0) the electron is localised on a single Ce (one with 8 O neighbours). Its energy is taken from the orbital that it fills, in the distorted cell with that orbital empty, since r²SCAN would spread it out, and moves with the conduction-band bottom from r²SCAN to HSE06. The level (0/−1) isn't settled, since if the localised electron comes out too deep, it comes out too near the conduction band. The crossing (+1/−1) doesn't depend on that, and lies 3.22 eV above the valence-band top.", "At a charge of +1, it has 1 O at 0.96 Å. At a charge of −1, it has 8 O at 2.42 Å and 6 Ce at 2.65 to 2.69 Å. At a charge of 0 the defect has the localised electron. 93% of its orbital is on one Ce. The Ce's 8 bonds to O, of 2.30 to 2.53 Å, lengthen by between 0.00 and 0.09 Å.", "At a charge of 0 the defect can capture a hole from the valence-band top, which frees 3.11 eV. The atoms then move, by 1.0 amu^½ Å in mass-weighted distance, and give 0.51 eV to phonons, so the emission peaks at 2.60 eV. Of that relaxation, 0.21 eV is the correction for the cell's size, mostly for the ions' polarisation beyond it. The motion and its forces are only those within the cell. By the forces that set off that motion, the phonons' mean energy is 64 meV, and so the Huang–Rhys factor is 8.0. That makes the band 0.43 eV wide at half its height in the cold, and 0.46 eV at 300 K. The two states' parabolas cross 3.3 eV up, which is the classical barrier to capture without light. Any error in HSE06's gap passes into these energies. Stiff modes rule the phonons' mean energy, so the Huang–Rhys factor is a lower bound. In our tests of an earlier version of this method in GaN, emission peaks were 0.15 to 0.9 eV too low, or 4 to 26% of its gap.", "By this method an electron also traps itself in the perfect crystal, by 0.25 eV, so no more than the rest of its depth binds it to the defect.", "These numbers aren't settled, and are only for information. Counted from the valence-band top, the runs put the level (0/−1) at 3.32 eV.", "H₂ is taken as no richer than at 1000 K and 1 bar, and all else is at 0 K. With the Fermi level less than 1.25 eV above the valence-band top its energy is below zero, so it would form until it had pushed the Fermi level back.", "The charge 0 is stable by only 0.10 eV, which is within this method's error, so it may not be stable at all. HSE06 often makes so wide a gap too narrow, by a few tenths of an eV or, in the widest, by over 2 eV, so levels may lie further from one edge or both than is given, and one just inside the true gap may be missed. The edges' error also passes into the formation energies of charged states, and of those with a shallow or localised carrier.", "The chemical potentials rest on energies at 0 K in r²SCAN, by our DFT code, of the elements, the host and any competing phases, each relaxed within its symmetry and searched for lower magnetic states in small cells. Those phases were picked from lists of known and predicted crystals by earlier calculations and learned potentials' estimates, so one may have been missed. Unmeasured cells that seem to be only the host with a little of the guest weren't counted."], "on HSE06": ["Our DFT code then relaxed the perfect cell and four of the defect's structures in HSE06, on the same lattice. The perfect cell's atoms hardly moved. The valence-band top is the perfect cell's highest level, moved by HSE06's step from its k-point to the true top, and the gap of 3.6 eV is HSE06's by our DFT code.", "At each structure's end our DFT code searched for a lower electronic state, with the net spin free. The atoms were held in that search, so it can miss a state that is lower only once they have moved. For the states that count it found none more than 0.03 eV lower.", "With r²SCAN, VASP also relaxed the states that are stable or nearly so in a larger supercell, of 117 atoms whose images lie 12.8 Å apart, and corrected them likewise. That changed their energies by 0.00 eV at +1, −0.01 eV at 0 and 0.00 eV at −1. HSE06 wasn't run in that cell, and its energies at those charges are given the same changes. Any other charge takes the change of the nearest one that was repeated without a trapped carrier. Where its own electron is spread and not trapped, that state takes the change of the one without it.", "As the Fermi level rises through the gap, the defect's charge goes from +1 to 0. (+1/0) lies 2.92 eV above the valence-band top and 0.71 eV below the conduction-band bottom. No negative state was found to be stable in the gap.", "Counting from the valence-band top, the study from r²SCAN's energies, in the same gap, has (+1/0) at 3.11 eV; (0/−1) unsettled at 3.32 eV. That study's energy at a charge of 0 isn't plain r²SCAN's, whose self-interaction tends to spread a carrier. The trapped electron's energy is taken from its orbital, as calculated in the same structure without that carrier.", "At a charge of +1, it has 1 O at 0.97 Å. At a charge of 0, with one unpaired electron and 93% of the atoms' spin on one Ce, it has 1 O at 0.97 Å.", "At a charge of −1 it can rearrange, but the best such structure that was found misses being stable by 0.57 eV where it comes nearest: it has 8 O at 2.43 Å and 6 Ce at 2.64 to 2.68 Å.", "The defect's own relaxation in HSE06 gained 0.02 eV at +1, 0.06 eV at 0 and 0.02 eV at −1. With self-interaction taken out, the study in r²SCAN traps an electron 0.51 eV from the conduction-band bottom, at a charge of 0. Methods can differ by half an eV or more on such a carrier, even on one structure.", "From H₂ gas at 1000 K and 1 bar, whatever else that would form, H⁺ costs −1.50 eV with the Fermi level at the valence-band top.", "At a charge of 0 the defect can capture a hole from the valence-band top, which frees 2.92 eV. The atoms then move, by 1.3 amu^½ Å in mass-weighted distance, and give 0.82 eV to phonons, so the emission peaks at 2.11 eV. Of that relaxation, 0.21 eV is the correction for the cell's size, mostly for the ions' polarisation beyond it. The motion and its forces are only those within the cell. By the forces that set off that motion, the phonons' mean energy is 63 meV, and so the Huang–Rhys factor is 13. That makes the band 0.54 eV wide at half its height in the cold, and 0.58 eV at 300 K. The two states' parabolas cross 1.4 eV up, which is the classical barrier to capture without light. Any error in HSE06's gap passes into these energies. Stiff modes rule the phonons' mean energy, so the Huang–Rhys factor is a lower bound. This hybrid's light, as it's calculated here, wasn't checked against measurement.", "HSE06 often makes so wide a gap too narrow, by a few tenths of an eV or, in the widest, by over 2 eV, so levels may lie further from one edge or both than is given, and one just inside the true gap may be missed."], "on DD-RSH-CAM": ["Our DFT code then relaxed the perfect cell and four of the defect's structures in DD-RSH-CAM, on the same lattice. The perfect cell's atoms hardly moved. The valence-band top is the perfect cell's highest level, moved by DD-RSH-CAM's step from its k-point to the true top, and the gap of 5.1 eV is DD-RSH-CAM's by our DFT code. DD-RSH-CAM's share of exact exchange falls from 100% at short range to 15% at long range, which is the inverse of the crystal's electronic permittivity, and is half way between at 0.3 Å. Where a band edge is made of f levels, DD-RSH-CAM's gap can be far too wide. In our tests of CeO₂ and ThO₂, whose f shells are empty, it is 5.0 and 7.3 eV, where HSE06 gives 3.6 and 6.1.", "At each structure's end our DFT code searched for a lower electronic state, with the net spin free. The atoms were held in that search, so it can miss a state that is lower only once they have moved. For the states that count it found none more than 0.03 eV lower.", "With r²SCAN, VASP also relaxed the states that are stable or nearly so in a larger supercell, of 117 atoms whose images lie 12.8 Å apart, and corrected them likewise. That changed their energies by 0.00 eV at +1, −0.01 eV at 0 and 0.00 eV at −1. DD-RSH-CAM wasn't run in that cell, and its energies at those charges are given the same changes. Any other charge takes the change of the nearest one that was repeated without a trapped carrier. Where its own electron is spread and not trapped, that state takes the change of the one without it.", "As the Fermi level rises through the gap, the defect's charge goes from +1 to 0, then −1. (+1/0) lies 3.36 eV above the valence-band top and 1.78 eV below the conduction-band bottom. (0/−1) lies 4.69 eV above the valence-band top and 0.45 eV below the conduction-band bottom.", "Counting from the valence-band top, the study from r²SCAN's energies, in HSE06's gap of 3.6 eV, has (+1/0) at 3.11 eV; (0/−1) unsettled at 3.32 eV. That puts (+1/0) 0.51 eV below HSE06's conduction-band bottom. That study's energy at a charge of 0 isn't plain r²SCAN's, whose self-interaction tends to spread a carrier. The trapped electron's energy is taken from its orbital, as calculated in the same structure without that carrier.", "At a charge of +1, it has 1 O at 0.96 Å. At a charge of 0, with one unpaired electron and 97% of the atoms' spin on one Ce, it has 1 O at 0.96 Å. At a charge of −1, it has 8 O at 2.44 Å and 6 Ce at 2.64 to 2.66 Å.", "The defect's own relaxation in DD-RSH-CAM gained 0.04 eV at +1, 0.13 eV at 0 and 0.06 eV at −1. With self-interaction taken out, the study in r²SCAN traps an electron 0.51 eV from the conduction-band bottom, at a charge of 0. Methods can differ by half an eV or more on such a carrier, even on one structure.", "From H₂ gas at 1000 K and 1 bar, whatever else that would form, H⁺ costs −1.97 eV with the Fermi level at the valence-band top.", "At a charge of 0 the defect can capture a hole from the valence-band top, which frees 3.36 eV. The atoms then move, by 1.5 amu^½ Å in mass-weighted distance, and give 1.01 eV to phonons, so the emission peaks at 2.35 eV. Of that relaxation, 0.23 eV is the correction for the cell's size, mostly for the ions' polarisation beyond it. The motion and its forces are only those within the cell. By the forces that set off that motion, the phonons' mean energy is 64 meV, and so the Huang–Rhys factor is 16. That makes the band 0.60 eV wide at half its height in the cold, and 0.65 eV at 300 K. The two states' parabolas cross 1.4 eV up, which is the classical barrier to capture without light. Any error in DD-RSH-CAM's gap passes into these energies. Stiff modes rule the phonons' mean energy, so the Huang–Rhys factor is a lower bound. This hybrid's light, as it's calculated here, wasn't checked against measurement.", "In the study in r²SCAN, the last electron at a charge of −1 is bound hardly more deeply, if at all, than one that traps itself in the perfect crystal, which gains 0.25 eV with its self-interaction avoided. So it may belong or pass to the host, and that charge may not be stable."]}, "run_times": ["HSE06 single point, with a search for lower states, in our DFT code, 2 runs (60 to 61 atoms): 340 to 368 s each on 8 vCPUs (AMD EPYC, Intel Xeon).", "HSE06 relaxation, with a search for lower states, in our DFT code, 5 runs (60 to 61 atoms): 388 to 1,882 s each on 8 vCPUs (AMD EPYC, Intel Xeon).", "HSE06 band edges of the host in our DFT code (3 atoms): 9 s on 16 vCPUs (AMD EPYC).", "DD-RSH-CAM single point, with a search for lower states, in our DFT code, 2 runs (60 to 61 atoms): 528 to 804 s each on 8 vCPUs (AMD EPYC, Intel Xeon).", "DD-RSH-CAM relaxation, with a search for lower states, in our DFT code, 5 runs (60 to 61 atoms): 564 to 7,179 s each on 8 vCPUs (Intel Xeon).", "DD-RSH-CAM band edges of the host in our DFT code (3 atoms): 10 s on 16 vCPUs (AMD EPYC).", "HSE06 single point of a reference in our DFT code (2 atoms): 5 s on 8 vCPUs (AMD EPYC).", "DD-RSH-CAM single point of a reference in our DFT code (2 atoms): 18 s on 8 vCPUs (Intel Xeon).", "r²SCAN single point, with a search for lower states, in our DFT code, 4 runs (60 to 61 atoms): 41 to 292 s each on 8 vCPUs (AMD EPYC, Intel Xeon).", "r²SCAN single point of a reference in our DFT code (2 atoms): 4 s on 8 vCPUs (AMD EPYC)."]}